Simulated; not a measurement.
{"formula": "Ti2Co", "space_group": "Cmcm", "property": "Bader charges", "method": {"name": "r²SCAN, with Bader's analysis of the density", "program": "our DFT code", "known_error": "In our tests on over 100 crystals, our DFT code's and VASP's mean charges of an element differed by 0.01 e in the median, and by about 0.3 e at most, in perchlorates, where our DFT code's match a calculation with all the electrons."}, "notes": ["Sites are numbered by element in the order of the structure's list, and are given only where an element's atoms differ by 0.05 e or more.", "A Bader charge is not an oxidation state: in a salt it's usually smaller, and in an alloy it also counts how the atoms share the space.", "Our own script averages the atoms' charges, and gives any maximum of the density on a bond between two like atoms of a non-metal or metalloid to those atoms.", "Electrons between the atoms, as in an electride, count as an atom's unless the density has a maximum there.", "The remaining notes are on the crystal's structure and ground state.", "r²SCAN puts the magnetic metals Cr, Fe and Co too low in energy beside many of their compounds, so one that has been made can seem unstable, most of all where that element is among its competing phases."], "caution": "The crystal's structure or ground state is in some doubt; see the notes after the results.", "values": {"mean_charges_e": {"Ti": 0.87, "Co": -1.73}, "charges_of_unlike_sites_e": {"Ti1": 0.68, "Ti2": 0.68, "Ti3": 1.05}, "mean_basin_volumes_Å3": {"Ti": 12.3, "Co": 18.6}}, "structure": {"cell": {"a": 5.058, "b": 8.301, "c": 8.245}, "sites": [["Ti", "4a", 0, 0, 0], ["Ti", "4c", 0, 0.2143, 0.25], ["Ti", "8f", 0, 0.335, 0.571], ["Co", "8g", 0.2472, 0.4509, 0.25]], "relaxed_in": "r²SCAN", "starting_structure": "a calculated one from the Open Quantum Materials Database"}, "ground_state": {"method": "r²SCAN", "program": "our DFT code", "energy_above_hull_meV_per_atom": 82, "magnetic_order": "none"}, "notes_on_the_results": {"notes": ["The remaining notes are on the crystal's structure and ground state.", "Another structure of this formula, one built by analogy with a form of Ti₂Rh, in space group I4/mmm, lies 68 meV per atom below the crystal.", "Another structure of this formula, one from the Materials Project in space group Fd-3m, lies 17 meV per atom below the crystal."]}, "run_times": {"this_property": ["Our DFT code, r²SCAN single point with Bader charges (12 atoms, 500 k-points): 92 s on 4 vCPUs (Intel Xeon)."]}}